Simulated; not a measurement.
{"formula": "Ti2MnIr2AgAl2", "space_group": "P-4m2", "property": "optical response and colour of a metal", "method": {"name": "r²SCAN", "program": "dft", "known_error": "In our tests on 21 metals, its reflectance near 633 nm missed the measured one by 4 percentage points in the median, but by 19 to 28 in copper, TiN and AuAl₂, and in an earlier test by 38 in VN."}, "notes": ["The spectrum is that of independent particles, without local fields or spin–orbit coupling. The free electrons' damping isn't calculated, but taken as 0.1 eV. The transitions between bands are smeared by 0.1 eV, and their lifetimes, which would smooth peaks and dips, are left out.", "A reflectance is a flat surface's at normal incidence, and the colour is that of its mirror reflection in daylight. They and ε are means over polarisations. The film is free-standing and has that mean ε, and the sunlight is AM1.5G. The sphere is far smaller than the wavelength, and a value for a range is a mean over photon energy.", "The lowest plasmon is taken as the first energy at which ε₁ rises through zero with an ε₂ under 2, or under 5 if that zero is sharp. The strongest peak of energy loss can lie far higher. Over 8 eV ε₁ often grazes zero, so the plasmon can be many eV wide, and another zero could have counted. Its energy hasn't been tested against measurement."], "structure": {"cell": {"a": 4.276, "c": 6.211}, "sites": [["Ti", "2g", 0, 0.5, 0.2326], ["Mn", "1a", 0, 0, 0], ["Ir", "1b", 0.5, 0.5, 0], ["Ir", "1d", 0, 0, 0.5], ["Ag", "1c", 0.5, 0.5, 0.5], ["Al", "2g", 0, 0.5, 0.7595]], "relaxed_in": "r²SCAN", "starting_structure": "a calculated one from the Open Quantum Materials Database"}, "values": {"unscreened_plasma_energy_of_free_electrons_eV": 3.12, "polarisation_of_plasmon_and_onset": "none, as they are those of the mean ε", "lowest_plasmon_eV": 18.15, "interband_onset_eV": null, "reflectance_percent": {"450 nm": 52, "550 nm": 55, "633 nm": 49, "650 nm": 49}, "permittivity_at_633_nm": {"ε1": 17, "ε2": 20}, "interband_ε2": {"0.5 eV": 31, "0.75 eV": 29, "1 eV": 17, "1.25 eV": 19, "1.5 eV": 20, "2 eV": 21, "3 eV": 22, "5 eV": 12}, "colour_CIELAB": {"L*": 78, "a*": -3, "b*": 1, "C*": 3}, "sunlight_absorbed_by_an_opaque_piece_percent": 49, "daylight_through_a_10_nm_film_percent": 16, "width_of_hyperbolic_range_eV": 0.0, "absorption_of_a_small_sphere_in_water_um2_per_um3": {"400 to 700 nm": 9.0, "700 to 1350 nm": 4.1}, "mean_interband_ε2_from_800_to_2500_nm": 23}, "ground_state": {"method": "r²SCAN", "program": "dft", "energy_above_hull_meV_per_atom": 63, "magnetic_order": "none"}, "notes_on_the_results": {"notes": ["The mean ε₁ first rises through zero at 0.52 eV, but with an ε₂ of 38 that is too damped to count as a plasmon. The lowest zero that is sharp, or has little loss, is the plasmon at 18.15 eV.", "Up to 8 eV, the mean ε₂ of the transitions between bands has a local peak of 28 at 2.2 eV. It is already over 1 at 0.3 eV, the lowest energy that is looked at, so no onset is given. A clear window, in which it stays under 1 just above the plasmon, is looked for only where the plasmon lies under 5 eV.", "The absorption of a small sphere of it in water has no strong, clear peak between 0.5 and 5 eV, but rises to 43 μm² per μm³ by 5 eV. The sphere's plasmon needs ε₁ near −3.5 and a small ε₂.", "From 4.61 eV to 4.77 eV, ε₁ is negative for one polarisation and positive for another, and that is the widest of several such stretches. But to count as hyperbolic it has to be larger in size than ε₂ in both, and no such range is 0.05 eV wide. Within that stretch it comes nearest at 4.70 eV, where ε is 0.61 + 14i across c and −0.53 + 11i along c."]}, "run_times": {"this_property": ["r²SCAN single point with independent-particle optics (8 atoms, 490 k-points, 245-point k-mesh for the optics, 111 bands, k·p interpolation between the k-points): 54 s on 4 vCPUs (AMD EPYC)."]}}